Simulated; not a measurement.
{"formula": "Tl3Cu3Ta2S8", "space_group": "C2", "property": "point defect", "of": {"defect": "N on S's site", "site": ["S", "4c", 0.1663, 1.0016, 0.9319]}, "method": {"name": "r²SCAN+rVV10 supercell at one k-point, searched from several starting structures in PBEsol, corrected for its size, and set against HSE06's band edges", "program": "VASP 6.6.1, with our DFT code for the band edges and the permittivity, and pydefect 0.10.1 for the correction", "known_error": "Twenty-four acceptors' levels were 0.26 eV from measured ones on average, and mostly too deep, and localised holes were up to 0.8 eV too deep; formation energies were 0.5 eV off for Schottky and Frenkel pairs, nearly all in halides, and a like calculation of neutral oxygen vacancies was 0.8 eV off."}, "notes": ["Charges from +1 to −1 were calculated, in a supercell of 64 atoms whose images lie 11.7 Å apart. There, at one mean-value k-point, away from Γ, VASP relaxed twelve defect structures with PBEsol, and then, with r²SCAN+rVV10, the best at each charge that the defect held. A relaxation stops, often at its first step in the second functional, once it is predicted to gain under 4 meV more in the first or 8 meV in the second, and that gain is counted. One that runs out of steps may have up to 50 meV left. The size correction (after Kumagai and Oba) uses a static permittivity of 13.4 to 18.8 by axis. Of three sites it is on the one that is lowest at a charge of −1, by 0.13 and 0.18 eV in PBEsol. Its other charges were started only there, and on another site its levels may differ. Of the four sites that S has, only three were calculated.", "N₂ is taken as no richer than at 1000 K and 1 bar, and all else is at 0 K.", "Only the nearest neighbours are listed, so longer bonds may be left out. In such a compound of Tl, HSE06's gap may be too wide as well as too narrow, and the levels' depths err with it. The edges' error also passes into the formation energies of charged states, and of those with a shallow or localised carrier.", "The remaining notes are on the crystal's structure and ground state.", "r²SCAN+rVV10 puts Cu's and Ag's filled d levels too high, so such a compound's gap is typically 0.6 to 1.1 eV too narrow, and can close.", "With spin–orbit coupling a gap in r²SCAN+rVV10 is usually too narrow, so it needn't be nearer the real one than the gap without."], "caution": "Some of these results are doubtful; see the notes after them.", "values": {"host_band_gap_eV": 2.62, "stable_charges": [0, -1], "further_charges_may_be_stable": true, "transition_levels": [{"charges": "0/-1", "above_valence_band_eV": 0.43, "below_conduction_band_eV": 2.19, "kind": "hole localised at the defect"}], "formation_energy_with_fermi_level_at_valence_band_top_eV": {"+1": 3.46, "0": 2.77, "-1": 3.2}, "formation_energy_with_fermi_level_in_mid_gap_eV": 1.89, "growth_for_these_energies": {"favours_the_defect": "most", "chemical_potentials_from_elements_at_0_K_eV": {"N": -1.03, "S": -0.91}, "in_equilibrium_with": ["elemental Cu", "N₂ gas at 1000 K and 1 bar", "solid Tl₃TaS₄ from the Materials Project", "solid Tl₂Ta₃S₆ (structure by analogy)"]}, "unpaired_electrons": {"0": 1, "-1": 0}, "capture_of_a_carrier": {"charge_before": 0, "captures": "electron", "zero_phonon_line_eV": 2.19, "relaxation_energy_eV": 0.41, "mean_phonon_energy_meV": 27, "huang_rhys_factor": null, "classical_barrier_to_nonradiative_capture_eV": 1.96, "emission_peak_if_radiative_eV": 1.78, "emission_width_at_300_K_eV": 0.36}}, "structure": {"cell": {"a": 19.234, "b": 5.514, "c": 7.237, "beta": 96.31}, "sites": [["Tl", "2a", 0, 0, 0], ["Tl", "4c", 0.1785, 0.5091, 0.2071], ["Cu", "2b", 0, 0.747, 0.5], ["Cu", "4c", 0.1263, 0.2452, 0.6808], ["Ta", "4c", 0.1317, 0.7449, 0.6911], ["S", "4c", 0.0383, 0.5094, 0.7564], ["S", "4c", 0.0945, 0.9798, 0.436], ["S", "4c", 0.1663, 1.0016, 0.9319], ["S", "4c", 0.2191, 0.4918, 0.6293]], "relaxed_in": "r²SCAN+rVV10", "starting_structure": "a calculated one from the Materials Project"}, "ground_state": {"method": "r²SCAN+rVV10", "program": "our DFT code", "energy_above_hull_meV_per_atom": 0, "magnetic_order": "none"}, "notes_on_the_results": {"notes": ["Aligned by the mean electrostatic potential, HSE06's valence-band top lies 0.49 eV below r²SCAN+rVV10's, and its conduction-band bottom 0.17 eV above r²SCAN+rVV10's, whose gap is 1.96 eV with the supercell's settings. These values leave out spin–orbit coupling, which narrows the ground state's gap by 0.22 eV. Unless it is said below, a deep level stays put while those edges move, so its depth changes by that edge's shift.", "At the level (0/−1) the hole is localised on a single Cu (one with 1 N and 3 S neighbours). Its energy is taken from the orbital that it empties, in the distorted cell with that orbital filled, since r²SCAN would spread it out, and moves with the valence-band top from r²SCAN to HSE06. It isn't known whether the defect can turn positive, since no starting structure put a second hole into the first one's distortion.", "At a charge of −1, it has 1 Ta at 1.86 Å and 1 Cu at 2.04 Å, where S had 1 Ta at 2.29 Å and 1 Cu at 2.32 Å, and lies 0.4 Å off the site, and one Tl atom has moved 1.0 Å towards the defect's site. At a charge of 0 the defect has the localised hole. 46% of its orbital is on one Cu, with 14% on one S, 10% on one N and 6% on another Cu nearby. The first Cu's bond to N, of 2.04 Å, shortens by 0.07 Å, and its 3 bonds to S, of 2.30 to 2.49 Å, change by between −0.14 and +0.03 Å. Farther out, one Tl at 3.19 Å moves most, by 1.04 Å outwards.", "At a charge of +1 it or the atoms near it can rearrange, but the best such structure that was found misses being stable by 0.69 eV where it comes nearest: it has 1 S at 1.69 Å and 1 Ta at 1.94 Å, where S had 1 Ta at 2.29 Å and 1 Cu at 2.32 Å (of which 1 Cu is now 3.33 Å away), and lies 1.0 Å off the site, and one S atom has moved 1.4 Å towards the defect's site.", "At a charge of 0 the defect can capture an electron from the conduction-band bottom, which frees 2.19 eV. The atoms then move, by 16.3 amu^½ Å in mass-weighted distance, and give 0.41 eV to phonons, so the emission peaks at 1.78 eV. Of that relaxation, 0.17 eV is the correction for the cell's size, mostly for the ions' polarisation beyond it. The motion and its forces are only those within the cell. By the forces that set off that motion, the phonons' mean energy is 27 meV, and so the Huang–Rhys factor is 15. That makes the band 0.25 eV wide at half its height in the cold, and 0.36 eV at 300 K. The two states' parabolas cross 2.0 eV up, which is the classical barrier to capture without light. Any error in HSE06's gap passes into these energies. Stiff modes rule the phonons' mean energy, and far softer ones the atoms' motion, so that Huang–Rhys factor can't be trusted. In our tests in GaN, this method's emission peaks were 0.15 to 0.9 eV too low."]}, "run_times": {"this_property": ["Our DFT code, r²SCAN single point (16 atoms, 30 k-points): 19 s on 4 vCPUs (AMD EPYC).", "Our DFT code, r²SCAN single point (16 atoms, 135 k-points): 12 s on 16 vCPUs (AMD EPYC).", "Our DFT code, r²SCAN single point with band energies, 2 runs (16 atoms, 30 k-points): 11 s (bands at 27 k-points) and 27 s (bands at 79 k-points) on 16 vCPUs (AMD EPYC).", "Our DFT code, HSE06 single point with band energies (16 atoms, 30 k-points, bands at 2 k-points): 3.1 min on 16 vCPUs (Intel Xeon).", "Our DFT code, r²SCAN single point with band energies (16 atoms, 48 k-points, bands at 4 k-points): 36 s on 4 vCPUs (Intel Xeon).", "Our DFT code, r²SCAN DFPT Γ-point phonons, permittivity and Born charges with their ground state (16 atoms, 48 k-points, further k-points of its own for the field's response): 2.4 min on 16 vCPUs (Intel Xeon).", "Our DFT code, r²SCAN DFPT Γ-point phonons with their ground state (16 atoms, 162 k-points): 4.1 min on 16 vCPUs (Intel Xeon).", "pydefect, finite-size charge corrections, 15 runs: 2 to 4 s each on 4 vCPUs (AMD EPYC), summing to 47 s.", "Its runs, timed or not, include those on the perfect crystal, and any on an element, but not those behind its hull of competing phases."]}}